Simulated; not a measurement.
{"formula": "Ag2Au9Sn", "space_group": "P4/mmm", "property": "Bader charges", "method": {"name": "r²SCAN, with Bader's analysis of the density", "program": "our DFT code", "known_error": "In our tests on over 100 crystals, our DFT code's and VASP's mean charges of an element differed by 0.01 e in the median, and by about 0.3 e at most, in perchlorates, where our DFT code's match a calculation with all the electrons."}, "notes": ["Sites are numbered by element in the order of the structure's list, and are given only where an element's atoms differ by 0.05 e or more.", "A Bader charge is not an oxidation state: in a salt it's usually smaller, and in an alloy it also counts how the atoms share the space.", "Our own script averages the atoms' charges, and gives any maximum of the density on a bond between two like atoms of a non-metal or metalloid to those atoms.", "Electrons between the atoms, as in an electride, count as an atom's unless the density has a maximum there.", "The values leave out spin–orbit coupling."], "values": {"mean_charges_e": {"Ag": 0.3, "Au": -0.16, "Sn": 0.84}, "charges_of_unlike_sites_e": {"Au1": -0.3, "Au2": -0.1, "Au3": -0.09, "Au4": -0.18}, "mean_basin_volumes_Å3": {"Ag": 15.3, "Au": 18.6, "Sn": 17.1}}, "structure": {"cell": {"a": 4.168, "c": 12.398}, "sites": [["Ag", "2g", 0, 0, 0.3376], ["Au", "1c", 0.5, 0.5, 0], ["Au", "2e", 0, 0.5, 0.5], ["Au", "2h", 0.5, 0.5, 0.3376], ["Au", "4i", 0, 0.5, 0.1739], ["Sn", "1a", 0, 0, 0]], "relaxed_in": "r²SCAN", "starting_structure": "a calculated one from the Alexandria database"}, "ground_state": {"method": "r²SCAN", "program": "our DFT code", "energy_above_hull_meV_per_atom": 36, "magnetic_order": "none"}, "run_times": {"this_property": ["Our DFT code, r²SCAN single point with Bader charges (12 atoms, 392 k-points): 45 s on 4 vCPUs (Intel Xeon)."]}}